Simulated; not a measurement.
{"formula": "MoAgZn2", "space_group": "P4/mmm", "property": "Bader charges", "method": {"name": "r²SCAN, with Bader's analysis of the density", "program": "our DFT code", "known_error": "In our tests on over 100 crystals, our DFT code's and VASP's mean charges of an element differed by 0.01 e in the median, and by about 0.3 e at most, in perchlorates, where our DFT code's match a calculation with all the electrons."}, "notes": ["A Bader charge is not an oxidation state: in a salt it's usually smaller, and in an alloy it also counts how the atoms share the space.", "Our own script averages the atoms' charges, and gives any maximum of the density on a bond between two like atoms of a non-metal or metalloid to those atoms.", "Electrons between the atoms, as in an electride, count as an atom's unless the density has a maximum there."], "values": {"mean_charges_e": {"Mo": 0.14, "Ag": -0.21, "Zn": 0.04}, "mean_basin_volumes_Å3": {"Mo": 16.4, "Ag": 16.8, "Zn": 13.3}}, "structure": {"cell": {"a": 2.7, "c": 8.214}, "sites": [["Mo", "1a", 0, 0, 0], ["Ag", "1b", 0, 0, 0.5], ["Zn", "2h", 0.5, 0.5, 0.247]], "relaxed_in": "r²SCAN", "starting_structure": "a calculated one from the Alexandria database"}, "ground_state": {"method": "r²SCAN", "program": "our DFT code", "energy_above_hull_meV_per_atom": 92, "magnetic_order": "none"}, "repeats": [{"of": "Bader's analysis", "report": ["The program critic2 divided VASP's r²SCAN density of our DFT code's structure among the atoms by Bader's method.", "Bader charges, in e, as each element's mean: Mo +0.16, Ag −0.20 and Zn +0.02."]}], "run_times": {"this_property": ["Our DFT code, r²SCAN single point with Bader charges (4 atoms, 3,528 k-points): 21 s on 4 vCPUs (Intel Xeon)."]}}